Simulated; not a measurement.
{"film": "amorphous In–Ga–Zn oxide (In:Ga:Zn = 1:1:4)", "defect": "one H in an oxygen vacancy", "method": "Plane-wave PAW DFT in VASP 6.6.1, with the potentials In_d, Ga_d_GW, Zn, O and H, at 450 eV, in a periodic amorphous cell of about 72 metal atoms, made self-consistent at the one k-point (¼, ¼, ¼). Each run begins with a rough one in PBEsol, which in a charged cell gives a BRMIX warning, as it starts from neutral atoms. Every run is a single point at a structure that r²SCAN relaxed in our DFT code, in a cell that a learned potential had quenched. A defect's structure is a minimum from a search about one site. It needn't be the lowest there, nor its charge the stable one. The cell has one defect for about 100 O, and a uniform background cancels any charge. Its O are matched to the perfect film's by the least movement, which also names any vacant site, and a distance from the defect is from the nearest of that site and its H. r²SCAN and LAK are meta-GGAs, and HSE06 is a screened hybrid. A shift is a core electron's binding energy, as XPS sees it, less its element's mean in the perfect cell. An initial-state shift has no hole, and is that of the depth of r²SCAN's 1s level, for the metals too. A shift with the hole comes from the cost in total energy of taking an electron from one atom's O 1s, In 3d, Ga 2p or Zn 2p shell and out of the cell, while the valence electrons relax, without spin, and the atoms and the other core electrons are held. That cost less the 1s level's depth is set against its mean over eight O, or two atoms of that metal, drawn at random from the perfect cell, and the difference is added to the initial-state shift. A defect's cell is aligned with the perfect one on the levels of the half of the atoms that lie furthest from the defect. The atoms described are any hydroxyl's O, the nearest metal to any H on metal and, where electrons are trapped, the nearby metal or pair of metals whose spheres gain most s electrons in r²SCAN. Beside an H, those must also match the metals that hold the electrons in our DFT code. If that leaves no O or no metal, the most changed one is added, which is that within 4 Å whose 1s level the defect moves most, up or down. In, Ga and Zn count as bonded to O within 2.65, 2.35 and 2.5 Å, and to H within 2.45, 2.2 and 2.25, and H to O within 1.3.", "film's_making": "The film is modelled by 6 cubic, periodic and stoichiometric cells of 156 atoms, with no surface and no hydrogen of their own. A learned potential cooled each from a melt, at 10 K/ps from 1,900 to 700 K, at no pressure. 2 more of this film's cells were dropped for beginning to crystallise. r²SCAN relaxed the cells to zero pressure, though a cube keeps a shear stress of about 1 GPa, and aged them: it put a vacancy (neutral, and +2) or a proton at each O, or a hydride beside each metal atom, relaxed, undid that and relaxed again, and kept any form that was over 0.04 eV lower with no O–O or metal–metal bond. A wider search can still find lower ones. A sputtered or ALD film isn't made so, and its structure may differ.", "known_errors": "An initial-state shift can have the wrong sign beside a defect: in our first 450 or so defects, r²SCAN's hole added 0.4 to 1.0 eV at a hydroxyl, and took 0.3 to 1.0 eV from a metal with trapped electrons, 0.2 ± 0.1 from a hydride's metal and 0.1 ± 0.2 from an O beside a vacancy. Beside a charged defect that was alone, with no free carriers, the shifts would be roughly 0.2 eV higher for each positive charge and lower for each negative one, which can be 100% of them, and that isn't added. The few drawn atoms leave the zero of the shifts with a hole unsure by about 0.04 eV, or 8% of a shift of 0.5 eV. In five defects' cells, a cutoff of 600 eV or four k-points moved r²SCAN's shifts by at most 0.01 eV, or 2% of their mean size. Between gases, such shifts were within about 5% of those of PySCF with all electrons, though each metal had only two or three gases. No larger cell was tried, and no second code has repeated a film.", "lab_check": "Against hydroxyls' measured O 1s shifts in eight crystalline hydroxides and oxyhydroxides, r²SCAN's were 14% (0.16 eV) off on average, mostly too small, which passes our bar of 25%. LAK's and HSE06's were 12% off. In amorphous InGaZnO₄, ZnGa₂O₄ and ZnAl₂O₄, seven separations of O 1s from a metal's line, less the same in that metal's own oxide, were 92% (0.23 eV) off in r²SCAN, which misses that bar, though the sources themselves scatter by 0.1 to 0.3 eV. The shifts of metal–metal bonds in GaSe and InSe had the right sign and were 33% too small, but are too few for a test. No shift at a vacancy or a hydride was checked.", "series": "XPS shifts: single H atoms in oxygen vacancies in amorphous In–Ga–Zn oxide (In:Ga:Zn = 1:1:4)", "cell": {"name": "cell 4, site 130", "atoms_with_no_defect": "In12 Ga12 Zn48 O84", "side_Å": 12.52, "film's_density_g/cm³": 5.7}, "charge": "+1", "hydrogen_is": "H on metal", "metals_about_the_vacant_site_in_the_perfect_film": "InZn2", "atoms_within_4_Å_of_the_defect_or_described_below,_by_their_numbers_in_this_cell,_xyz_in_Å": "the vacant site: -0.07 0.15 0.04; H 155: 0.00 0.00 0.00; Zn 37: 0.56 0.57 -1.55; In 2: -0.23 -1.46 1.24; O 116: 2.09 -1.43 1.23; O 84: 0.11 -0.88 -2.76; O 134: -0.77 2.11 -2.03; O 126: -0.32 -2.94 -0.25; Ga 23: -0.81 -2.19 -1.89; Zn 53: 1.91 0.27 2.31; Zn 42: -0.50 2.68 1.69; O 107: 1.25 2.05 2.04; O 120: -2.29 -1.41 1.68; O 145: 0.20 -0.42 3.16; O 127: 2.19 1.65 -1.68; O 86: -2.00 1.62 2.22; O 85: -2.51 -1.51 -1.60; Zn 70: -3.51 -1.16 0.05; Zn 31: -3.34 1.87 0.99; O 137: -0.91 3.91 0.32; Ga 13: -1.79 3.40 -1.20; Zn 29: 3.67 -1.29 0.06; In 10: -1.97 -0.12 3.43", "atoms": [{"line": "O 1s of atom 86", "is": "the most changed O within 4 Å", "neighbours_(and_how_many_O_each_metal_has)": "Zn at 1.83 Å (3 O), Zn at 1.92 Å (4 O), In at 2.12 Å (6 O), Zn at 2.50 Å (5 O)", "from_the_defect_Å": 3.26, "in_the_perfect_film": "Zn at 1.89 Å (4 O), Zn at 2.00 Å (4 O), In at 2.11 Å (6 O), Zn at 2.48 Å (5 O)", "moved_from_there_Å": 0.18, "initial-state_shift_in_r²SCAN_eV": 0.12, "of_which_the_change_from_the_perfect_film_eV": 0.47, "shift_with_the_hole_eV": {"r²SCAN": 0.13, "LAK": 0.12, "HSE06": 0.13}}, {"line": "Zn 2p of atom 37", "is": "the nearest metal to an H on metal", "neighbours": "O at 1.94, 1.96 and 2.09 Å; H at 1.75 Å; nearest metal In at 3.02 Å", "from_the_defect_Å": 1.75, "in_the_perfect_film": "O at 1.91, 1.93, 1.96 and 2.23 Å; nearest metal In at 3.00 Å", "moved_from_there_Å": 0.17, "initial-state_shift_in_r²SCAN_eV": 0.58, "of_which_the_change_from_the_perfect_film_eV": 0.77, "shift_with_the_hole_eV": {"r²SCAN": 0.34, "LAK": 0.32, "HSE06": 0.36}}], "other_atoms_within_4_Å": {"columns": "the atom (and its neighbours), its distance from the defect in Å, its initial-state shift in r²SCAN, and the change in that from the perfect film, in eV", "rows": ["In 2 (5 O and 1 H, was 6 O) 1.93 0.54 0.63", "O 116 (InGaZn2) 2.81 0.96 0.21", "O 84 (InGaZn) 2.90 -0.38 0.07", "O 134 (InGaZn2) 2.93 0.30 0.14", "O 126 (InGaZn2) 2.97 0.77 0.04", "Ga 23 (4 O) 3.00 0.11 0.02", "Zn 53 (4 O) 3.01 0.08 0.12", "Zn 42 (4 O) 3.05 0.16 0.31", "O 107 (Zn4) 3.06 0.02 0.12", "O 120 (In2Zn2) 3.17 0.41 0.16", "O 145 (In3Zn) 3.19 0.33 0.26", "O 127 (In2Zn) 3.21 -0.15 0.11", "O 85 (InGaZn) 3.34 0.21 0.10", "Zn 70 (4 O) 3.68 0.32 0.13", "Zn 31 (3 O, was 4 O) 3.81 0.90 0.07", "O 137 (Ga2Zn, was Ga2Zn2) 3.86 0.42 -0.28", "Ga 13 (4 O) 3.87 0.02 -0.11", "Zn 29 (4 O) 3.89 0.39 0.09", "In 10 (6 O) 3.90 -0.23 0.07"]}, "initial-state_shifts_in_r²SCAN_of_the_cell's_83_O": {"mean_change_from_the_perfect_film_of_the_11_within_4_Å_eV": 0.13, "greatest_eV": {"here": 1.42, "at_the_same_sites_in_the_perfect_film": 1.42}, "number_over_+0.8_eV": {"here": 3, "at_the_same_sites_in_the_perfect_film": 3}}, "rough_addition_to_the_shifts_beside_the_defect_if_it_were_alone,_with_no_background_or_free_carriers,_as_a_point_charge_in_the_film's_calculated_static_permittivity_eV": 0.22, "mean_seconds_for_one_hole_on_16_vCPUs,_with_the_last_two_starting_from_r²SCAN's_orbitals": {"the start in PBEsol": 229, "r²SCAN": 322, "LAK": 410, "HSE06": 2476}, "run_times": ["r²SCAN ground state, with core levels and field gradients, in VASP, 2 runs (156 atoms): 511 to 666 s each on 16 vCPUs (AMD EPYC, Intel Xeon).", "single points with a core hole in r²SCAN, then LAK, then HSE06, in VASP, 2 runs (156 atoms): 3,328 to 3,551 s each on 16 vCPUs (AMD EPYC).", "LAK ground state, with core levels and field gradients, in VASP (156 atoms): 823 s on 16 vCPUs (AMD EPYC).", "HSE06 ground state, with core levels and field gradients, in VASP (156 atoms): 2,899 s on 16 vCPUs (AMD EPYC)."]}